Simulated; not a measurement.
{"formula": "BaSn2S5", "space_group": "Pccn", "property": "large polarons", "method": {"name": "r²SCAN+rVV10, by Fröhlich's model and Feynman's solution of it, from the band masses, the Born charges and the vibrations at Γ, with the response to a field in r²SCAN", "program": "dft", "known_error": "In our tests on six simple semiconductors and halides, the electrons' coupling lay within 20% of the value that follows from measurements in five (listed by Devreese, arXiv:cond-mat/0004497) and was half of it in CuCl (whose measured phonon we took from memory), and holes, edges of d or f bands and compounds of Pb, Bi or Po weren't tested."}, "notes": ["Spin–orbit coupling is left out. Where an edge is made of the levels of Sn, other than s levels, it can change that carrier's mass severalfold, and the other values change with the mass.", "Masses are in electron masses, at the polar phonons' energy from each band edge, and α is the Fröhlich coupling. The model leaves out short-range forces, which can trap a carrier whatever its α.", "Here k is in the reciprocal vectors of the cell that is given.", "The remaining notes are on the crystal's structure and ground state.", "The gap in r²SCAN+rVV10 is typically 20 to 30% too narrow, by our tests."], "structure": {"cell": {"a": 6.673, "b": 10.693, "c": 11.352}, "sites": [["Ba", "4c", 0.25, 0.25, 0.1979], ["Sn", "8e", 0.2463, 0.5597, 0.4716], ["S", "4d", 0.25, 0.75, 0.3438], ["S", "8e", 0.0499, 0.5287, 0.6505], ["S", "8e", 0.0708, 0.1357, 0.4364]], "relaxed_in": "r²SCAN+rVV10", "starting_structure": "a measured one from the Crystallography Open Database"}, "values": {"electron_frohlich_coupling": 1.06, "electron_polaron_binding_meV": 32, "electron_polaron_mass_m_e": 0.48, "hole_frohlich_coupling": null, "hole_polaron_binding_meV": null, "hole_polaron_mass_m_e": null, "mean_longitudinal_polar_phonon_meV": 30}, "ground_state": {"method": "r²SCAN+rVV10", "program": "dft", "energy_above_hull_meV_per_atom": 6, "magnetic_order": "none"}, "notes_on_the_results": {"notes": ["ε∞ is 6.21 and ε₀ is 12.1, and 1/ε∞ − 1/ε₀, as a mean over directions, is 0.0777. The longitudinal polar modes that screen most lie between 12 and 44 meV. One mean stands for them only roughly.", "Electrons, at Γ: the conductivity mass is 0.39, and α uses ⟨√m⟩² = 0.39. Summed over the polar modes, α is 1.06, and with a mean phonon of 30 meV the length √(ħ/2mω) is 18.0 Å. The polaron is bound by 32.2 meV, and its mass is 0.48.", "Holes, at a point near k = (0, 0, 0.39): the conductivity mass is 2.0, and α uses ⟨√m⟩² = 2.0. Summed over the polar modes, α is 2.38, and with a mean phonon of 30 meV the length √(ħ/2mω) is 7.9 Å. The polaron is bound by 74.6 meV, and its mass is 3.3. None of these numbers for the holes counts as a value, since in r²SCAN+rVV10 another valley at a point near k = (0.2, 0.26, 0), or a flat stretch of the band, lies within 0.05 eV of their edge, and the model leaves that out.", "Each band within 0.12 eV of an edge is calculated out to 0.4 Å⁻¹ from it, and interpolated smoothly between the calculated directions. The conductivity mass is from the carriers' mean squared speed in those bands, by Boltzmann's weights. Their kT is set to two fifths of the phonons' energy, so that a parabolic band's current would be carried at that energy.", "For the coupling and the range of masses, a band is taken as a parabola in each direction, which understates α and the polaron's mass where it flattens further out. Where it doesn't reach the phonons' energy, the parabola is fitted where it comes nearest to that, and is rough. In the coupling, a split-off band counts by its Boltzmann factor at 300 K, or is left out if it's over 0.04 eV away and flat in some direction. A polaron's mass is the conductivity mass times the factor that Feynman's whole solution gives for the ellipsoid that best fits its band."]}, "run_times": {"this_property": ["r²SCAN+rVV10 finite-difference Γ-point phonons with their ground state (32 atoms, 24 k-points): 7.5 min on 16 vCPUs (AMD EPYC).", "r²SCAN DFPT permittivity and Born charges with their ground state (32 atoms, 24 k-points, further k-points of its own for the field's response): 65 s on 16 vCPUs (AMD EPYC).", "r²SCAN+rVV10 single point with band energies, 5 runs (32 atoms, 12 k-points): from 11 s (bands at 12 k-points) to 84 s (bands at 106 k-points) on 16 vCPUs (AMD EPYC), summing to 2.7 min.", "r²SCAN+rVV10 single point with band energies (32 atoms, 12 k-points, bands at 1 k-point): 17 s on 4 vCPUs (AMD EPYC).", "Together these used 3.0 vCPU-hours."]}}